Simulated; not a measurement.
{"property": "core-level binding energies and their shifts (XPS)", "surface": "bare β-Si₃N₄(0001)", "species": "Hacac (acetylacetone (enol)), adsorbed whole. 1 of its O is bonded to 1 Si of the surface; 1 of its C is bonded to 1 N of the surface; 1 of its C is bonded to 1 Si of the surface. Within the adsorbate 1 O–H bond opened and 1 O–H bond formed.", "structure_from": "r²SCAN+rVV10 in our DFT code relaxed it, after a search with a learned potential. It's the lowest structure found in which the adsorbate stays whole, but the search also met a lower product of a reaction. In that functional it lies at -3.88 eV from the clean slab and the free adsorbate.", "series": ["Core levels after adsorption of Hacac on β-Si₃N₄(0001), changing how the surface is ended"], "slab": "The slab was cut from the bulk crystal, with five atomic planes. Its lowest layers are held at the bulk's places, and their cut bonds are capped with H. Its top was annealed with the learned potential PET-MAD-S 1.6, and r²SCAN+rVV10 then chose among several forms. Here its cell has 45 Si, 60 N, 26 H, 5 C and 2 O in all, on 1.50 nm², which makes 0.67 of the added species per nm². This is the cleaved face, whose threefold Si and twofold N atoms have states in the gap. The crystal's own narrow channels run straight through the slab, to its held back. The clean face is metastable, as a rearranged form of a slab of 123 atoms lies about 1.5 eV lower in r²SCAN+rVV10.", "definition": "A binding energy is the energy that takes one electron out of that atom's core shell, with the other electrons relaxed and the nuclei held, as in the main line of an X-ray photoelectron spectrum (XPS). It counts from the clean face's vacuum level, with the substrate's own lines held where they are on the clean face, as spectra are aligned in practice. A measured spectrum counts from the sample's Fermi level, and so lies several eV lower, so it's the distances between the lines here, the substrate's included, that compare with one. A shift is this line less the other, so that a positive one is a higher binding energy. Its initial-state part is the change in the depth of the shell's Kohn–Sham level without a hole, and its final-state part is the rest, which is negative where the hole is better screened. Satellites, multiplets and vibrations are left out.", "method": "Plane-wave PAW DFT in VASP 6.6.1, in r²SCAN, HSE06 and PBEsol, all on that one structure, with a cutoff of 450 eV, real-space projectors, Gaussian smearing of 0.05 eV, the Γ point, and the Coulomb kernel cut off across the vacuum. The PAW files are Si_GW, N_GW, H, C and O. Each energy is the difference of two self-consistent total energies, with and without the hole (ΔSCF). The hole is spherical and has no spin, and the rest of the core is frozen. The runs have no spin. The electron leaves the slab. Our own classical correction turns the thin slab, with a hole in every cell, into a thick solid with one hole. It treats the hole as a charge in a layered dielectric (after Komsa and Pasquarello, Phys. Rev. Lett. 110, 095505, 2013), whose permittivity is the slab's own answer to a field in r²SCAN. With a hole the bands' fillings are held, with few or no empty bands, so VASP's warnings of too few bands and of their order are expected. The energy is minimised until a step gains under 3 meV, or for at most 16 steps (twice, if those still gain over 30), in PBEsol from the ground state's orbitals, and then in each other functional from the last one's. That aims at the state which grows out of the ground state, though where the hole pulls an empty level down, electrons can drift into it. Charges are Bader's, from critic2, and count the hole's own. They're only a rough guide to a shift, since a hole makes its atom's basin swell, and the border between two atoms of one element moves easily. So a species' gain of Bader electrons overstates what the hole draws from the slab, most of all where its atom is bonded to the surface. A bond here is a distance within about 0.4 Å of the sum of two covalent radii.", "scale": "The calculation gives only differences, so each functional is made to match one measured line of each element, which no shift depends on: O 1s at 539.9 eV in H2O gas (as given by Ozaki et al., 2016); C 1s at 290.84 eV in CH4 gas (as given by Wang and Chong, 2025); Si 2p3/2 at 107.1 eV in SiH4 gas (our estimate from the 107.3 eV that Ozaki et al., 2016 give for Si 2p, which we take for the doublet's centre); N 1s at 405.52 eV in NH3 gas (as given by Jana and Herbert, 2023).", "known_errors": "Our lab check was on OH, water and small molecules on oxides, half of them on TiO₂. r²SCAN missed 14 measured shifts between two lines of one element in one sample by 0.30 eV on average, or 11% of their mean size (HSE06 by 0.31 eV and PBEsol by 0.29 eV), and by 1.1 at most, and had the right sign in 14 of the 14 of 0.2 eV or more. It missed 4 distances between lines of unlike elements by 0.34 eV on average, or 0.16% (HSE06 by 0.26 eV and PBEsol by 0.53 eV), and by 0.5 at most. That met our own marks. It had no case like this one, with such a species on this sort of substrate, so these values' errors may be larger. On the molecules by which we chose the PAW files, r²SCAN's shifts differed on average from those of all-electron PySCF, whose whole core relaxes, by 0.03 eV for O (2%; 8 molecules; 0.05 eV in the final-state part alone), 0.05 eV for C (1%; 10 molecules; 0.03 eV in the final-state part alone), 0.18 eV for Si (7%; 6 molecules; 0.11 eV in the final-state part alone) and 0.04 eV for N (1%; 8 molecules; 0.02 eV in the final-state part alone). In tests on a few insulators and semiconductors, a line moved by 0.03 eV on average and 0.16 at most with the holes twice as far apart, at the same coverage (21 holes, in PBEsol); by 0.03 eV on average and 0.10 at most with a thicker slab (9 holes, in PBEsol); by 0.01 eV on average and 0.08 at most with a finer k-mesh (15 holes, in PBEsol); by 0.03 eV on average and 0.13 at most with a cutoff of 600 eV and exact projectors (9 holes, in r²SCAN). Between our thin slabs of one compound, the distance of the substrate's own lines from each other varies by up to about 0.4 eV (0.7 in SrTiO₃). No shift of a surface species from a free molecule was checked against measurements, and such a one also has the error of the face's vacuum level. The lines are for this coverage, and include the field of the species in the other cells. In three PBEsol tests outside metals, a quarter of the coverage moved a line by 0.14 to 0.37 eV, or 14 to 27% of the species' change to the vacuum level. A line also depends on its structure: bonds 0.02 Å shorter moved one molecule's Hf 4f by 0.22 eV.", "substrate": {"about": "Its own lines are of a hole on one atom near the clean slab's middle, which is only 3 Å under its outermost atoms, moved by their initial-state shifts to the mean of that element's atoms there.", "binding_energy_eV": {"Si 2p3/2": {"r²SCAN": 106.81, "HSE06": 106.81, "PBEsol": 106.73}, "N 1s": {"r²SCAN": 402.64, "HSE06": 402.66, "PBEsol": 402.81}}, "standard_deviation_of_those_atoms'_levels_in_r²SCAN_eV": {"Si": 0.15, "N": 0.25}, "electronic_permittivity_in_the_slab's_middle_in_r²SCAN": 4.3, "change_of_the_vacuum_level_from_the_clean_face's_in_r²SCAN_eV": -1.03}, "lines": [{"line": "O 1s", "atom": "O1", "which_is": "O in Hacac, bonded to C, and to Si of the surface", "atoms_like_it_with_itself": 1, "bond_lengths_ang": {"C": [1.52], "surface Si": [1.7]}, "hydrogen_bonds": ["accepted from O, 1.50 Å from the H"], "height_over_the_clean_face's_outermost_heavy_atom_ang": 1.2, "binding_energy_eV": {"r²SCAN": 538.04, "HSE06": 538.05, "PBEsol": 538.15}, "shifts": [{"from": "free Hacac's O bonded to C", "eV": {"HSE06": 0.87, "PBEsol": 0.82}, "initial-state_part_in_r²SCAN_eV": 2.11, "final-state_part_in_r²SCAN_eV": -1.28}], "in_r²SCAN": {"bader_charge_without_and_with_the_hole_e": [-1.28, -0.76], "species'_gain_of_bader_electrons_with_the_hole": 0.32, "correction_for_the_hole's_images_already_included_eV": 2.03}}, {"line": "C 1s", "atom": "C2", "which_is": "C in Hacac, bonded to 2 C and O, and to N of the surface", "atoms_like_it_with_itself": 1, "bond_lengths_ang": {"C": [1.52, 1.56], "O": [1.52], "surface N": [1.44]}, "height_over_the_clean_face's_outermost_heavy_atom_ang": 1.0, "binding_energy_eV": {"r²SCAN": 293.8, "HSE06": 293.94, "PBEsol": 293.82}, "shifts": [{"from": "free Hacac's C bonded to O and 2 C (the one at 292.87 eV in r²SCAN, 1.25, 1.43 and 1.50 Å from its heavy neighbours)", "eV": {"r²SCAN": 0.94, "HSE06": 0.86, "PBEsol": 0.98}, "initial-state_part_in_r²SCAN_eV": 2.4, "final-state_part_in_r²SCAN_eV": -1.46}], "in_r²SCAN": {"bader_charge_without_and_with_the_hole_e": [0.78, -0.26], "species'_gain_of_bader_electrons_with_the_hole": 0.73, "correction_for_the_hole's_images_already_included_eV": 2.06}}, {"line": "C 1s", "atom": "C3", "which_is": "C in Hacac, bonded to H and 2 C, and to Si of the surface", "atoms_like_it_with_itself": 1, "bond_lengths_ang": {"H": [1.09], "C": [1.45, 1.56], "surface Si": [2.0]}, "height_over_the_clean_face's_outermost_heavy_atom_ang": 1.3, "binding_energy_eV": {"r²SCAN": 290.92, "HSE06": 291.02, "PBEsol": 291.0}, "shifts": [{"from": "free Hacac's C bonded to H and 2 C", "eV": {"r²SCAN": 0.78, "HSE06": 0.86, "PBEsol": 0.76}, "initial-state_part_in_r²SCAN_eV": 2.22, "final-state_part_in_r²SCAN_eV": -1.44}], "in_r²SCAN": {"bader_charge_without_and_with_the_hole_e": [-0.51, -1.31], "species'_gain_of_bader_electrons_with_the_hole": 0.36, "correction_for_the_hole's_images_already_included_eV": 2.07}}, {"line": "O 1s", "atom": "O4", "which_is": "O in Hacac, bonded to H and C", "atoms_like_it_with_itself": 1, "bond_lengths_ang": {"H": [1.03], "C": [1.28]}, "hydrogen_bonds": ["donated to O, 1.50 Å from the H"], "height_over_the_clean_face's_outermost_heavy_atom_ang": 2.1, "doubt": "Its energy was slow to settle, probably as electrons drifted into a level that the hole pulls down. So every functional's value may include some or all of that transfer, and a measured line may be split, or lie higher. ", "binding_energy_eV": {"r²SCAN": 539.77, "HSE06": 539.85, "PBEsol": 539.7}, "shifts": [{"from": "free Hacac's O bonded to H and C", "eV": {"r²SCAN": 1.08, "HSE06": 1.19, "PBEsol": 0.98}, "initial-state_part_in_r²SCAN_eV": 2.47, "final-state_part_in_r²SCAN_eV": -1.39}], "in_r²SCAN": {"bader_charge_without_and_with_the_hole_e": [-1.22, -0.74], "species'_gain_of_bader_electrons_with_the_hole": 0.33, "correction_for_the_hole's_images_already_included_eV": 2.1}}, {"line": "C 1s", "atom": "C5", "which_is": "C in Hacac, bonded to O and 2 C", "atoms_like_it_with_itself": 1, "bond_lengths_ang": {"O": [1.28], "C": [1.45, 1.48]}, "height_over_the_clean_face's_outermost_heavy_atom_ang": 2.0, "binding_energy_eV": {"r²SCAN": null, "HSE06": null, "PBEsol": null}}, {"line": "C 1s", "atom": "C6", "which_is": "C in Hacac, bonded to 3 H and C", "atoms_like_it_with_itself": 1, "bond_lengths_ang": {"H": [1.09, 1.09, 1.09], "C": [1.52]}, "height_over_the_clean_face's_outermost_heavy_atom_ang": 2.0, "binding_energy_eV": {"r²SCAN": 290.74, "HSE06": 290.76, "PBEsol": 290.72}, "shifts": [{"from": "free Hacac's C bonded to 3 H and C (the one at 290.88 eV in r²SCAN, 1.50 Å from its heavy neighbour)", "eV": {"r²SCAN": -0.14, "HSE06": -0.18, "PBEsol": -0.16}, "initial-state_part_in_r²SCAN_eV": 1.13, "final-state_part_in_r²SCAN_eV": -1.27}], "in_r²SCAN": {"bader_charge_without_and_with_the_hole_e": [0.0, -1.11], "species'_gain_of_bader_electrons_with_the_hole": 0.26, "correction_for_the_hole's_images_already_included_eV": 2.16}}, {"line": "C 1s", "atom": "C7", "which_is": "C in Hacac, bonded to 3 H and C", "atoms_like_it_with_itself": 1, "bond_lengths_ang": {"H": [1.09, 1.09, 1.1], "C": [1.48]}, "height_over_the_clean_face's_outermost_heavy_atom_ang": 2.8, "binding_energy_eV": {"r²SCAN": 291.61, "HSE06": 291.69, "PBEsol": 291.52}, "shifts": [{"from": "free Hacac's C bonded to 3 H and C (the one at 291.21 eV in r²SCAN, 1.49 Å from its heavy neighbour)", "eV": {"r²SCAN": 0.4, "HSE06": 0.45, "PBEsol": 0.32}, "initial-state_part_in_r²SCAN_eV": 1.49, "final-state_part_in_r²SCAN_eV": -1.09}], "in_r²SCAN": {"bader_charge_without_and_with_the_hole_e": [0.01, -1.16], "species'_gain_of_bader_electrons_with_the_hole": 0.22, "correction_for_the_hole's_images_already_included_eV": 2.28}}, {"line": "Si 2p3/2", "atom": "Si8", "which_is": "surface Si bonded to 3 N, and to O of the species", "atoms_like_it_with_itself": 1, "bond_lengths_ang": {"N": [1.71, 1.71, 1.77], "species O": [1.7]}, "height_over_the_clean_face's_outermost_heavy_atom_ang": -0.3, "binding_energy_eV": {"r²SCAN": 107.94, "HSE06": 107.99, "PBEsol": 107.8}, "shifts": [{"from": "the substrate's own line", "eV": {"r²SCAN": 1.13, "HSE06": 1.17, "PBEsol": 1.07}, "initial-state_part_in_r²SCAN_eV": 1.01, "final-state_part_in_r²SCAN_eV": 0.12}], "in_r²SCAN": {"bader_charge_without_and_with_the_hole_e": [3.08, 3.05], "correction_for_the_hole's_images_already_included_eV": 1.9}}, {"line": "N 1s", "atom": "N9", "which_is": "surface N bonded to 2 Si, and to C of the species", "atoms_like_it_with_itself": 1, "bond_lengths_ang": {"Si": [1.7, 1.71], "species C": [1.44]}, "height_over_the_clean_face's_outermost_heavy_atom_ang": -0.4, "binding_energy_eV": {"r²SCAN": 403.35, "HSE06": 403.39, "PBEsol": 403.52}, "shifts": [{"from": "the substrate's own line", "eV": {"r²SCAN": 0.72, "HSE06": 0.73, "PBEsol": 0.71}, "initial-state_part_in_r²SCAN_eV": 0.35, "final-state_part_in_r²SCAN_eV": 0.37}], "in_r²SCAN": {"bader_charge_without_and_with_the_hole_e": [-1.91, -1.53], "correction_for_the_hole's_images_already_included_eV": 1.93}}, {"line": "Si 2p3/2", "atom": "Si10", "which_is": "surface Si bonded to 3 N, and to C of the species", "atoms_like_it_with_itself": 1, "bond_lengths_ang": {"N": [1.63, 1.74, 1.83], "species C": [2.0]}, "height_over_the_clean_face's_outermost_heavy_atom_ang": -0.3, "binding_energy_eV": {"r²SCAN": 106.74, "HSE06": 106.79, "PBEsol": 106.69}, "shifts": [{"from": "the substrate's own line", "eV": {"r²SCAN": -0.07, "HSE06": -0.02, "PBEsol": -0.03}, "initial-state_part_in_r²SCAN_eV": 0.05, "final-state_part_in_r²SCAN_eV": -0.12}], "in_r²SCAN": {"bader_charge_without_and_with_the_hole_e": [2.97, 2.65], "correction_for_the_hole's_images_already_included_eV": 1.92}}], "agreement_of_the_functionals": {"shifts_whose_sign_they_agree_on": 8, "shifts_whose_sign_they_disagree_on": 0, "other_shifts_within_0.1_eV_of_zero_in_one_or_more": 1, "their_mean_span": "0.09 eV, or 13% of the shifts' mean size"}, "clean_face's_top_atoms'_binding_energies_in_r²SCAN_eV": ["N bonded to 3 Si, 0.0 Å deep: 404.16", "Si bonded to 3 N, 0.5 Å deep: 107.24", "N bonded to 2 Si, 0.2 Å deep: 401.74", "Si bonded to 4 N, 1.6 Å deep: 106.64", "N bonded to 3 Si, 1.7 Å deep: 402.12", "N bonded to 3 Si, 1.7 Å deep: 402.98"], "structure": {"about": "In Å, with z along the outward normal. The atoms with lines are numbered, and the rest of the species and the slab's nearest atoms follow.", "cell_ang": [[13.158, 0.0, 0.0], [-6.579, 11.395, 0.0], [0.0, 0.0, 22.0]], "atoms": ["O1 0.00 0.00 0.00", "C2 -1.40 0.56 -0.20", "C3 -2.52 -0.49 0.06", "O4 -0.94 -2.08 0.89", "C5 -2.15 -1.66 0.82", "C6 -1.59 1.70 0.79", "C7 -3.14 -2.44 1.60", "Si8 0.47 0.71 -1.47", "N9 -1.21 1.01 -1.55", "Si10 -3.43 -1.40 -1.47", "H -3.02 -2.17 2.65", "H -2.94 -3.50 1.49", "H -4.16 -2.21 1.29", "H -3.37 0.01 0.56", "H -0.76 2.40 0.71", "H -2.52 2.22 0.55", "H -1.63 1.33 1.81", "H -0.32 -1.40 0.43", "N -2.83 -2.91 -1.46", "Si -2.19 0.96 -2.94", "N 1.03 -0.10 -2.86", "N -3.15 -0.47 -2.91", "N 1.26 2.28 -1.21", "N -5.23 -1.48 -1.18", "N 1.24 -2.51 -1.42", "N -3.18 2.34 -2.91", "N -1.16 0.89 -4.35", "Si 0.56 0.70 -4.35", "Si -2.46 -3.74 -2.84", "Si -3.59 -1.32 -4.36", "Si 2.92 2.26 -1.67", "N -0.71 3.61 -2.92", "Si -6.08 -0.05 -1.66", "Si 0.46 3.73 -1.70", "Si 1.74 -1.70 -2.82", "Si -6.10 -2.89 -1.69", "N -5.32 1.34 -1.41", "N -2.88 4.68 -1.41", "N 3.68 0.87 -1.41", "N -2.86 -2.89 -4.35", "Si 0.42 -3.85 -1.68", "N 1.26 2.29 -4.33"]}, "run_times": ["the ground state of a slab in VASP, in PBEsol and then r²SCAN and then HSE06, with its answer to a field (138 atoms): 1,670 s on 16 vCPUs (AMD EPYC).", "a core hole of a slab in VASP, in PBEsol and then r²SCAN and then HSE06, 10 runs (138 atoms): 599 to 1,563 s each on 16 vCPUs (AMD EPYC, Intel Xeon)."]}